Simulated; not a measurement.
{"formula": "MgSnP2", "space_group": "I-42d", "property": "point defect", "of": {"defect": "Sb on Sn's site"}, "method": {"name": "DD-RSH-CAM supercell at one k-point, with the atoms held where r²SCAN left them after a search in PBEsol, and corrected for its size", "program": "VASP 6.6.1, with our DFT code for the band gap and the permittivities, and pydefect 0.10.1 for the correction", "known_error": "Seventeen donors' levels were 0.19 eV from measured ones on average, but the six deeper than 0.1 eV were 0.4 off and the worst 1.7."}, "notes": ["Charges from +1 to −1 were calculated, in a supercell of 48 atoms whose images lie 11.0 Å apart. There, at one mean-value k-point, away from Γ, VASP relaxed eight defect structures with PBEsol, and then, with r²SCAN, the best at each charge that the defect held. A relaxation stops, often at its first step in the second functional, once it is predicted to gain under 4 meV more in the first or 8 meV in the second, and that gain is counted. One that runs out of steps may have up to 50 meV left. The size correction (after Kumagai and Oba) uses a static permittivity of 10.4 to 11.1 by axis.", "VASP then ran DD-RSH-CAM on three of the defect's structures and on the perfect cell, with the atoms held. Those are the states that were stable in r²SCAN or might become so, and the hybrid hasn't tested any other charge. The valence-band top is the perfect cell's highest level, moved by r²SCAN's step from its k-point to the true top, and the gap of 2.2 eV is DD-RSH-CAM's by our DFT code. These values leave out spin–orbit coupling, which hardly changes the ground state's gap. DD-RSH-CAM's share of exact exchange falls from 100% at short range to 12% at long range, which is the inverse of the crystal's electronic permittivity, and is half way between at 0.4 Å.", "Only the nearest neighbours are listed, so longer bonds may be left out.", "The remaining notes are on the crystal's structure and ground state.", "The gap in r²SCAN is typically 20 to 30% too narrow, by our tests."], "caution": "Some of these results are doubtful; see the notes after them.", "values": {"host_band_gap_eV": 2.25, "stable_charges": [1, 0, -1], "transition_levels": [{"charges": "+1/0", "above_valence_band_eV": 1.8, "below_conduction_band_eV": 0.45}, {"charges": "0/-1", "above_valence_band_eV": 2.16, "below_conduction_band_eV": 0.08}]}, "structure": {"cell": {"a": 5.901, "c": 11.496}, "sites": [["Mg", "4a", 0, 0, 0], ["Sn", "4b", 0, 0, 0.5], ["P", "8d", 0.2537, 0.25, 0.125]], "relaxed_in": "r²SCAN", "starting_structure": "a calculated one from the Materials Project"}, "ground_state": {"method": "r²SCAN", "program": "our DFT code", "energy_above_hull_meV_per_atom": 0, "magnetic_order": "none"}, "notes_on_the_results": {"notes": ["As the Fermi level rises through the gap, the defect's charge goes from +1 to 0, then −1. (+1/0) lies 1.80 eV above the valence-band top and 0.45 eV below the conduction-band bottom. (0/−1) lies 2.16 eV above the valence-band top and 0.08 eV below the conduction-band bottom.", "Counting from the valence-band top, the study from r²SCAN's energies, in HSE06's gap of 2.1 eV, has (+1/0) at 1.51 eV; (0/−1) at 1.93 eV. That puts (+1/0) 0.59 eV and (0/−1) 0.16 eV below HSE06's conduction-band bottom.", "At a charge of +1, it has 4 P at 2.51 Å, where Sn had 4 P at 2.52 Å. At a charge of 0, with one unpaired electron and 84% of the atoms' spin on four P and one Sb, it has 4 P at 2.59 Å, where Sn had 4 P at 2.52 Å. At a charge of −1, it has 4 P at 2.61 to 2.71 Å, where Sn had 4 P at 2.52 Å.", "The level (0/−1) lies so near the conduction-band bottom that the charge −1 may not be stable."]}, "run_times": {"this_property": ["Our DFT code, r²SCAN DFPT permittivity and Born charges with their ground state (8 atoms, 75 k-points, 7×7×7 k-mesh for the density and further k-points of its own for the field's response): 2.2 min on 4 vCPUs (Intel Xeon Platinum 8124M).", "Our DFT code, RPA@r²SCAN dielectric matrix at one q-point with its ground state (8 atoms, 4 k-points, 835 empty bands, 150 eV screening cutoff): 11 s on 16 vCPUs (AMD EPYC).", "Our DFT code, DD-RSH-CAM single point (8 atoms, 75 k-points): 30 s on 16 vCPUs (AMD EPYC).", "Our DFT code, DD-RSH-CAM's screened stand-in single point with band energies (8 atoms, 75 k-points, bands at 3 k-points): 63 s on 16 vCPUs (Intel Xeon).", "Our DFT code, r²SCAN single point (8 atoms, 75 k-points): 9 s on 4 vCPUs (Intel Xeon Platinum 8488C).", "Our DFT code, HSE06 single point with band energies (8 atoms, 75 k-points, bands at 3 k-points): 26 s on 16 vCPUs (AMD EPYC).", "Our DFT code, r²SCAN single point with band energies (8 atoms, 5×5×5 k-mesh, bands at 4 k-points): 4 s on 4 vCPUs (AMD EPYC 9R45).", "Our DFT code, r²SCAN DFPT Γ-point phonons, permittivity and Born charges with their ground state (8 atoms, 75 k-points, 7×7×7 k-mesh for the density and further k-points of its own for the field's response): 73 s on 4 vCPUs (Intel Xeon 6975P-C).", "pydefect, finite-size charge corrections, 14 runs: 2 to 4 s each on 4 vCPUs (Intel Xeon), summing to 30 s.", "Its runs, timed or not, include those on the perfect crystal, and the semilocal search for the defect's structures."]}}